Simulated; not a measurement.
{"formula": "TiNiGe2", "space_group": "P4/nmm", "property": "electric field gradients and quadrupole couplings", "method": {"name": "r²SCAN", "program": "our DFT code", "known_error": "In our tests on 74 crystals, none a known magnet or with a U, 83 quadrupole couplings lay typically 10% from the measured ones, but small ones can be far off, and in four salts with nearly degenerate d orbitals Fe's Mössbauer splittings were mostly 1.6 to 3 times too large."}, "notes": ["The gradients are for atoms at rest. Vzz is the tensor's principal value of largest size. A coupling is the size of eQVzz/h, for the isotope's tabulated quadrupole moment Q (Stone, IAEA, INDC(NDS)-0833, 2021). A site's number counts its element's sites in the structure's order.", "The gradient at Ni is less sure than the known error says. In our repeats of gradients over 0.3 × 10²¹ V/m² that passed our other checks, our DFT code's and VASP's sizes differed by over a quarter at 17 of 48 sites of Ni and 12 of 44 of Ir, against 4% of all others.", "The gradients are those of the magnetic state, whose order, uneven filling of the orbitals or slight distortion can give a site a gradient or an asymmetry that the structure's symmetry forbids. Where it makes a site's atoms differ, the largest is given. An NQR line leaves out the hyperfine field of that order, which would split it."], "caution": "Some of these results are doubtful; see the notes after them.", "structure": {"origin_choice": 2, "cell": {"a": 3.68, "c": 8.563}, "sites": [["Ti", "2c", 0.25, 0.25, 0.2599], ["Ni", "2a", 0.75, 0.25, 0], ["Ge", "2b", 0.75, 0.25, 0.5], ["Ge", "2c", 0.25, 0.25, 0.8248]], "relaxed_in": "r²SCAN", "starting_structure": "a calculated one from the Alexandria database"}, "values": {"sites": {"Ti": {"Vzz_1e21_V_per_m2": -1.04, "asymmetry": 0.0, "Vzz_axis": "along c", "isotope": "49Ti", "quadrupole_coupling_size_MHz": 6.23, "highest_NQR_line_MHz": 1.33}, "Ni": {"Vzz_1e21_V_per_m2": -0.28, "asymmetry": 0.0, "isotope": "61Ni", "quadrupole_coupling_size_MHz": 1.1, "highest_NQR_line_MHz": 0.549}, "Ge1": {"Vzz_1e21_V_per_m2": -9.2, "asymmetry": 0.0, "isotope": "73Ge", "quadrupole_coupling_size_MHz": 43.6, "highest_NQR_line_MHz": 7.27}, "Ge2": {"Vzz_1e21_V_per_m2": 7.02, "asymmetry": 0.0, "isotope": "73Ge", "quadrupole_coupling_size_MHz": 33.3, "highest_NQR_line_MHz": 5.54}}}, "ground_state": {"method": "r²SCAN", "program": "our DFT code", "energy_above_hull_meV_per_atom": 122, "magnetic_order": "ferromagnetic", "kind_of_order_is_decided_in_this_method": false}, "notes_on_the_results": {"notes": ["At Ni, Ge1 and Ge2, a coarser mesh of k-points may change the gradient by up to a quarter, or by 0.04 × 10²¹ V/m² where it is small.", "The remaining notes are on the crystal's structure and ground state.", "The magnetic order is undecided, since the lowest states are too close to rank with confidence. DFT often gives a metal weak moments that the real one lacks, so this one's may not be real."]}, "run_times": {"this_property": ["Our DFT code, r²SCAN single point with electric field gradients, 2 runs (8 atoms, spin-polarised): 39 s (1,620 k-points) and 56 s (3,388 k-points) on 16 vCPUs (AMD EPYC)."]}}